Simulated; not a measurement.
{"formula": "ZrOS", "space_group": "P2_13", "property": "point defect", "of": {"defect": "Nb on Zr's site"}, "method": {"name": "HSE06 supercell at one k-point, with the atoms held where r²SCAN left them after a search in PBEsol, and corrected for its size", "program": "VASP 6.6.1, with our DFT code for the band gap and the permittivities, and pydefect 0.10.1 for the correction", "known_error": "Twenty donors' levels were 0.13 eV from measured ones on average, but the eight deeper than 0.1 eV were 0.3 off and the worst 1.2."}, "notes": ["Charges from +1 to −1 were calculated, in a supercell of 48 atoms whose images lie 9.9 Å apart. There, at one mean-value k-point, away from Γ, VASP relaxed ten defect structures with PBEsol, and then, with r²SCAN, the best at each charge that the defect held. A relaxation stops, often at its first step in the second functional, once it is predicted to gain under 4 meV more in the first or 8 meV in the second, and that gain is counted. One that runs out of steps may have up to 50 meV left. The size correction (after Kumagai and Oba) uses a static permittivity of 16.9.", "Where Nb has a partly filled d or f shell, its levels are less sure, since its structures and spins come from semilocal functionals, and a hybrid too can misplace such a shell.", "Each charge's spin was chosen at a k-point that splits degenerate levels, and in PBEsol unless another came close there, so a higher one may be the true one. Only the nearest neighbours are listed, so longer bonds may be left out.", "The remaining notes are on the crystal's structure and ground state.", "The gap in r²SCAN is typically 20 to 30% too narrow, by our tests."], "caution": "Some of these results are doubtful; see the notes after them.", "structure": {"cell": {"a": 5.723}, "sites": [["Zr", "4a", 0.3213, 0.3213, 0.3213], ["O", "4a", 0.905, 0.905, 0.905], ["S", "4a", 0.5821, 0.5821, 0.5821]], "relaxed_in": "r²SCAN", "starting_structure": "a measured one from the Crystallography Open Database"}, "values": {"host_band_gap_eV": 3.54, "stable_charges": [1, 0, -1], "transition_levels": [{"charges": "+1/0", "above_valence_band_eV": 2.08, "below_conduction_band_eV": 1.46}, {"charges": "0/-1", "above_valence_band_eV": 2.57, "below_conduction_band_eV": 0.97}]}, "ground_state": {"method": "r²SCAN", "program": "our DFT code", "energy_above_hull_meV_per_atom": 0, "magnetic_order": "none"}, "notes_on_the_results": {"notes": ["VASP then ran HSE06 on three of the defect's structures and on the perfect cell, with the atoms held. Those are the states that were stable in r²SCAN or might become so, with any other spin that lay lowest in PBEsol but that neither of the two could hold, and the hybrid hasn't tested any other charge. The valence-band top is the perfect cell's highest level, moved by r²SCAN's step from its k-point to the true top, and the gap of 3.5 eV is HSE06's by our DFT code.", "As the Fermi level rises through the gap, the defect's charge goes from +1 to 0, then −1. (+1/0) lies 2.08 eV above the valence-band top and 1.46 eV below the conduction-band bottom. (0/−1) lies 2.57 eV above the valence-band top and 0.97 eV below the conduction-band bottom.", "Counting from the valence-band top, the study from r²SCAN's energies, in the same gap, has (+1/0) at 2.22 eV; (0/−1) at 2.60 eV.", "At a charge of +1, it has 3 O at 2.01 Å and 4 S at 2.50 to 2.68 Å, where Zr had 3 O at 2.09 Å and 4 S at 2.59 to 2.74 Å. At a charge of 0, with one unpaired electron and 91% of the atoms' spin on one Nb, it has 3 O at 2.08 to 2.12 Å and 4 S at 2.56 to 2.69 Å, where Zr had 3 O at 2.09 Å and 4 S at 2.59 to 2.74 Å. At a charge of −1, with two unpaired electrons and 91% of the atoms' spin on one Nb, it has 3 O at 2.19 Å and 4 S at 2.66 Å, where Zr had 3 O at 2.09 Å and 4 S at 2.59 to 2.74 Å.", "HSE06 often makes so wide a gap too narrow, by a few tenths of an eV or, in the widest, by over 2 eV, so levels may lie further from one edge or both than is given, and one just inside the true gap may be missed.", "The remaining notes are on the crystal's structure and ground state.", "An estimate puts this formula's other structure higher. It rests on a stored DFT result in our DFT code's r²SCAN+rVV10, shifted by a fit to the scale of our DFT code's r²SCAN. Only the shift depends on a structure that a learned potential relaxed."]}, "run_times": {"this_property": ["Our DFT code, r²SCAN single point (12 atoms, 54 k-points): 7 s on 4 vCPUs (AMD EPYC).", "Our DFT code, HSE06 single point with band energies (12 atoms, 54 k-points, bands at 3 k-points): 35 s on 16 vCPUs (AMD EPYC).", "Our DFT code, r²SCAN single point with band energies (12 atoms, 5×5×5 k-mesh, bands at 4 k-points): 8 s on 4 vCPUs (AMD EPYC).", "Our DFT code, r²SCAN DFPT Γ-point phonons, permittivity and Born charges with their ground state (12 atoms, 54 k-points, further k-points of its own for the field's response): 15 s on 16 vCPUs (AMD EPYC).", "pydefect, finite-size charge corrections, 12 runs: 2 to 4 s each on 4 vCPUs (Intel Xeon), summing to 28 s.", "Its runs, timed or not, include those on the perfect crystal, and the semilocal search for the defect's structures."]}}